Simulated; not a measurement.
{"formula": "Rb2SrU2O7", "space_group": "I4/mmm", "property": "magnetic ground state among collinear orders", "method": {"name": "r²SCAN+U (U = 1 eV on uranium)", "program": "dft", "known_error": "On oxides and halides of Ce and uranium we have tested it on only two measured magnets, which are too few to give its error."}, "notes": ["The moments are spins alone, and a site's is that within a sphere whose radius is about 0.4 of its atom's shortest bond.", "A label such as O2 counts that element's sites, in the structure's order.", "The values with spin–orbit coupling rest on a further run, with no atom moved and the spins started along c. All the others leave it out. A small change in an actinide's spin doesn't show that the coupling matters little.", "The moments on uranium are the spins alone, without the orbital moment, which opposes the spin and is usually as large or larger. The real moments on uranium, and their order, may be quite different, or they may vanish.", "In our tests on UO₂, CeO₂ and CeF₃, the gap in r²SCAN+U was about 1 to 3 eV too narrow (against the measured gaps in Chen and Kaltsoyannis, J. Phys. Chem. C 126, 11426, 2022; Lukens et al., Chemical Science, 2023; and Itoh et al., Journal of Luminescence, 2009).", "With spin–orbit coupling a gap in r²SCAN+U is usually too narrow, so it needn't be nearer the real one than the gap without."], "caution": "Some of these results are doubtful; see the notes after them.", "values": {"magnetic_order": "antiferromagnetic", "kind_of_order_is_decided_in_this_method": true, "net_moment_μB_per_formula_unit": 0.0, "site_moments_μB": {"U": [0.85, -0.85], "O2": [0.04, -0.04]}, "with_spin_orbit": {"sizes_of_spin_moments_μB": {"U": 0.8}}, "without_it_on_the_same_k_points": {"sizes_of_spin_moments_μB": {"U": 0.85}}, "list_of_orders": [{"order": "the ground state's order (spins opposed in all of the U–U pairs at 4.29 Å, all at 4.35 Å and half at 7.70 Å)", "energy_meV_per_magnetic_atom": -8.2}, {"order": "spins opposed in all of the U–U pairs at 4.29 Å, half at 4.35 Å and half at 7.70 Å", "energy_meV_per_magnetic_atom": -6.2}, {"order": "spins opposed in none of the U–U pairs at 4.29 Å, all at 4.35 Å and half at 7.70 Å", "energy_meV_per_magnetic_atom": -4.2}, {"order": "spins opposed in all of the U–U pairs at 4.29 Å, none at 4.35 Å and none at 7.70 Å", "energy_meV_per_magnetic_atom": -4.2}, {"order": "parallel spins", "energy_meV_per_magnetic_atom": 0}]}, "structure": {"cell": {"a": 4.352, "c": 22.707}, "sites": [["Rb", "4e", 0, 0, 0.1928], ["Sr", "2a", 0, 0, 0], ["U", "4e", 0, 0, 0.4055], ["O", "2b", 0, 0, 0.5], ["O", "4e", 0, 0, 0.3177], ["O", "8g", 0, 0.5, 0.0823]], "relaxed_in": "r²SCAN+U (U = 1 eV on uranium)", "starting_structure": "a calculated one from the Alexandria database"}, "ground_state": {"method": "r²SCAN+U", "program": "dft", "energy_above_hull_meV_per_atom": 15}, "notes_on_the_results": {"notes": ["By their coarse meshes of k-points, the list's energies can be several meV off.", "Spins are opposed in all of the U–U pairs at 4.29 Å and in all at 4.35 Å. The pairs that O bridges at over 140° are U–O–U at 4.29 Å (180°) and 4.35 Å (166°), all opposed.", "This is the lowest state found from nine collinear starts. The list's distances and energies, per U, are from rougher runs with fewer k-points, on the structure relaxed from parallel spins. With the full k-points, and relaxed only where that promised a gain, this state lies 8.2 meV per U below parallel spins. Relaxing this order promised next to no gain, so its structure is the one to which the parallel start relaxed. The list leaves out further states, from −4.1 up.", "The electrons with a U may settle in several states, and this is the lowest that a search found in this cell."]}}